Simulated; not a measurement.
{"formula": "K2PuBr4Cl2", "space_group": "C2/m", "property": "Bader charges", "method": {"name": "r²SCAN+U (U = 1 eV on Pu), with Bader's analysis of the density", "program": "our DFT code", "known_error": "In our tests on over 100 crystals, our DFT code's and VASP's mean charges of an element differed by 0.01 e in the median, and by about 0.3 e at most, in perchlorates, where our DFT code's match a calculation with all the electrons."}, "notes": ["A Bader charge is not an oxidation state: in a salt it's usually smaller, and in an alloy it also counts how the atoms share the space.", "Our own script averages the atoms' charges, and gives any maximum of the density on a bond between two like atoms of a non-metal or metalloid to those atoms.", "The values leave out spin–orbit coupling.", "The remaining notes are on the crystal's structure and ground state.", "r²SCAN+U can choose the wrong magnetic order, or give one to a crystal that really has none."], "caution": "The crystal's structure or ground state is in some doubt; see the notes after the results.", "values": {"mean_charges_e": {"K": 0.89, "Pu": 2.15, "Br": -0.64, "Cl": -0.68}, "mean_basin_volumes_Å3": {"K": 24.2, "Pu": 18.6, "Br": 41.8, "Cl": 35.8}}, "structure": {"cell": {"a": 13.025, "b": 7.58, "c": 7.803, "beta": 127.18}, "sites": [["K", "4i", 0.2457, 0, 0.75], ["Pu", "2a", 0, 0, 0], ["Br", "8j", 0.0463, 0.2519, 0.2953], ["Cl", "4i", 0.2395, 0, 0.1458]], "relaxed_in": "r²SCAN+U (U = 1 eV on Pu)", "starting_structure": "a calculated one from the Alexandria database"}, "ground_state": {"method": "r²SCAN+U", "program": "our DFT code", "energy_above_hull_meV_per_atom": 20, "magnetic_order": "antiferromagnetic"}, "notes_on_the_results": {"notes": ["The remaining notes are on the crystal's structure and ground state.", "The ground state's moments on plutonium are the spins alone, without the orbital moments that spin–orbit coupling brings. The real moments on plutonium, and their order, may be quite different, or they may vanish.", "The spins lie 7.5 Å or more apart and hardly couple, so they would be paramagnetic at all but the lowest temperatures."]}, "run_times": {"this_property": ["Our DFT code, r²SCAN+U single point with Bader charges (18 atoms, 64 k-points, spin-polarised): 73 s on 16 vCPUs (Intel Xeon)."]}}